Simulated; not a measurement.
{"material": "amorphous Zr₀.₈Hf₀.₂O₂ on 4H-SiC", "family": "amorphous insulators on GaN and silicon carbide", "design": {"channel": "4H-SiC", "host": "Zr", "guest": "Hf", "share": 0.2, "nitrogen": 0}, "what": "one cell of amorphous Zr₀.₈Hf₀.₂O₂", "formula": "Hf7Zr28O70", "method": "Quenched from the melt with the learned potential PET-MAD, which also gave the vibrations, and relaxed with its cell in r²SCAN (our DFT code). The gap with vibrations is from one snapshot, so its difference from the gap at rest is noisy. A gap is at Γ. It passes over one filled level for every 20 anions, and up to as many empty ones that are spread over fewer than ten atoms. The optical permittivity is from r²SCAN in VASP.", "check_against_measurements": {"summary": "Barriers for holes were compared with 18 photoemission values from three groups, mostly of simple oxides on GaN. A change of insulator within one group's values was 0.63 eV off, against 1.03 eV for predicting no change, but among the metal oxides alone it was hardly better than predicting no change. Barriers for electrons failed the same check (1.6 eV off, no better than no change), and oxynitrides, the interface's own dipole and the other properties are unchecked.", "properties": {"barrier for holes": {"bar": "missed, with an error in a change of 0.63 eV, where 0.5 was allowed and predicting no change gives 1.03", "least_change_taken_as_resolved": "0.65 eV"}}, "failed": {"barrier for electrons": "an error in a change of 1.63 eV, against a bar of 0.50 and 1.60 for predicting no change"}}, "known_limit": "Against 12 measured cases on GaN and SiC, ten of this method's conduction edges were within about 0.8 eV, as often high as low. MgO's was about 3 eV too low, and that of an oxide of Al and Ti 1.5 eV too high. So a change in the barrier for electrons between insulators was no better than predicting none.", "caveats": ["By our own rule, a cell is partly crystallised if its cations' strongest Bragg peak is over half a perfect crystal's. Glassy ones have 0.15 to 0.4 of it, and some lie between.", "The hybrid's gaps of these glasses can miss those of real films by about 2 eV either way. Silica's is 9.9 eV against a measured 8.9 (Afanas'ev and Stesmans, 2000), and MgO's barriers on GaN are 2.3 eV for holes and 0.1 for electrons, against a measured 1.2 and 2.8 (Supardan and colleagues, 2019)."], "quench_ps": 13.8, "partly_crystallised": false, "density_g_cm3": 5.872, "optical_permittivity_zz": 4.353, "gap_ev": {"r2scan": 4.401, "hse06": 5.493, "dielectric_dependent_pbe0": 6.066, "dielectric_dependent_pbe0_with_vibrations": 5.682}, "cations": {"Hf": {"anions_around": 6.0, "median_bond_angstrom": 2.088}, "Zr": {"anions_around": 6.25, "median_bond_angstrom": 2.119}}, "largest_force_left_ev_angstrom": 0.047, "structure_from_learned_potential": {"lattice_angstrom": [[11.176, 0.0, 0.0], [0.0, 11.176, 0.0], [0.0, 0.0, 11.176]], "sites_fractional": [["O", 0.6067, 0.2891, 0.6903], ["Zr", 0.4534, 0.8566, 0.9987], ["Zr", 0.6961, 0.1109, 0.7175], ["O", 0.6498, 0.6613, 0.6984], ["Hf", 0.1415, 0.2933, 0.0031], ["O", 0.121, 0.5664, 0.1986], ["O", 0.0634, 0.9779, 0.8114], ["Hf", 0.4389, 0.9787, 0.684], ["O", 0.4015, 0.6798, 0.9595], ["O", 0.0318, 0.4386, 0.9768], ["Zr", 0.8393, 0.0409, 0.4253], ["O", 0.8373, 0.3232, 0.1588], ["O", 0.7995, 0.804, 0.1774], ["Zr", 0.0198, 0.1576, 0.2279], ["O", 0.3204, 0.6093, 0.6892], ["O", 0.7221, 0.3825, 0.4493], ["O", 0.7408, 0.145, 0.0265], ["O", 0.8959, 0.0141, 0.2436], ["O", 0.6165, 0.9264, 0.6522], ["Zr", 0.9355, 0.3767, 0.7863], ["O", 0.5836, 0.7993, 0.8801], ["O", 0.8289, 0.4399, 0.6482], ["Zr", 0.7235, 0.2783, 0.3122], ["O", 0.9933, 0.5505, 0.7767], ["O", 0.7856, 0.9863, 0.8204], ["O", 0.8286, 0.5267, 0.2882], ["O", 0.4496, 0.1184, 0.2191], ["Zr", 0.8633, 0.4942, 0.4718], ["O", 0.1058, 0.7758, 0.6131], ["O", 0.2824, 0.3114, 0.8803], ["O", 0.3635, 0.8586, 0.8087], ["Zr", 0.9848, 0.855, 0.1672], ["Zr", 0.4929, 0.5398, 0.0293], ["Zr", 0.7489, 0.8099, 0.8001], ["O", 0.5491, 0.6733, 0.161], ["O", 0.1471, 0.1714, 0.5676], ["O", 0.316, 0.6949, 0.3688], ["O", 0.7905, 0.6537, 0.4863], ["Zr", 0.1783, 0.0253, 0.4672], ["O", 0.322, 0.3224, 0.6008], ["Zr", 0.4625, 0.769, 0.2888], ["O", 0.5391, 0.2499, 0.3839], ["O", 0.0926, 0.3199, 0.1764], ["O", 0.5298, 0.2963, 0.973], ["O", 0.8631, 0.7224, 0.8938], ["O", 0.6868, 0.0868, 0.2996], ["Zr", 0.0116, 0.6416, 0.942], ["Hf", 0.7019, 0.3231, 0.0257], ["O", 0.8331, 0.8131, 0.6449], ["O", 0.1199, 0.9921, 0.2084], ["Zr", 0.4201, 0.3046, 0.2167], ["Zr", 0.9376, 0.0728, 0.8932], ["O", 0.5482, 0.6592, 0.4147], ["O", 0.5847, 0.9194, 0.1023], ["Zr", 0.7443, 0.6346, 0.1702], ["Zr", 0.9743, 0.4581, 0.1839], ["O", 0.786, 0.8715, 0.4307], ["Zr", 0.7421, 0.9962, 0.1279], ["O", 0.2675, 0.9486, 0.6065], ["O", 0.029, 0.7657, 0.3326], ["Zr", 0.1328, 0.5889, 0.6659], ["Zr", 0.4082, 0.1762, 0.9197], ["O", 0.0754, 0.7772, 0.0439], ["O", 0.8475, 0.1988, 0.7787], ["O", 0.1503, 0.7018, 0.8253], ["Zr", 0.9417, 0.7821, 0.5093], ["Zr", 0.6516, 0.7778, 0.5281], ["O", 0.5286, 0.5208, 0.8436], ["O", 0.0618, 0.2412, 0.836], ["Hf", 0.2084, 0.2474, 0.722], ["O", 0.3621, 0.0146, 0.9985], ["O", 0.3296, 0.3522, 0.3642], ["Zr", 0.6593, 0.4659, 0.7233], ["Hf", 0.5108, 0.0625, 0.3793], ["O", 0.9013, 0.5975, 0.088], ["Hf", 0.3998, 0.6094, 0.5195], ["Zr", 0.1403, 0.6212, 0.3584], ["Zr", 0.296, 0.0249, 0.1751], ["O", 0.4616, 0.7644, 0.6017], ["O", 0.2915, 0.2103, 0.0917], ["O", 0.0325, 0.1511, 0.0387], ["O", 0.0337, 0.4336, 0.3798], ["Zr", 0.4684, 0.6851, 0.7789], ["O", 0.5547, 0.8874, 0.3903], ["O", 0.0049, 0.9686, 0.478], ["Zr", 0.4919, 0.3035, 0.5496], ["O", 0.2299, 0.5271, 0.4969], ["O", 0.7328, 0.1167, 0.5441], ["O", 0.6724, 0.5145, 0.0521], ["O", 0.5345, 0.0798, 0.8115], ["Hf", 0.1812, 0.8633, 0.7528], ["O", 0.355, 0.85, 0.1596], ["O", 0.4652, 0.1074, 0.5514], ["O", 0.0985, 0.3919, 0.6489], ["O", 0.8937, 0.954, 0.0267], ["O", 0.8984, 0.2099, 0.3602], ["O", 0.3783, 0.4506, 0.1236], ["O", 0.3191, 0.1117, 0.7652], ["Zr", 0.1778, 0.3351, 0.4605], ["O", 0.6027, 0.3366, 0.1872], ["O", 0.0136, 0.6087, 0.5154], ["O", 0.7687, 0.4033, 0.8688], ["O", 0.5174, 0.4824, 0.5833], ["O", 0.3307, 0.9905, 0.3616], ["O", 0.1581, 0.1745, 0.3488]]}, "structure_after_r2scan": {"lattice_angstrom": [[10.836, -0.055, 0.115], [-0.055, 11.205, 0.144], [0.115, 0.144, 11.471]], "sites_fractional": [["O", 0.6102, 0.2852, 0.6933], ["Zr", 0.4513, 0.8555, 0.9947], ["Zr", 0.7002, 0.1045, 0.717], ["O", 0.6424, 0.657, 0.7025], ["Hf", 0.1504, 0.3042, 0.0024], ["O", 0.1328, 0.5706, 0.2124], ["O", 0.0639, 0.985, 0.8174], ["Hf", 0.4374, 0.9832, 0.6832], ["O", 0.392, 0.6818, 0.9634], ["O", 0.0585, 0.4595, 0.0069], ["Zr", 0.8366, 0.0469, 0.4208], ["O", 0.8469, 0.3196, 0.151], ["O", 0.7933, 0.8029, 0.1853], ["Zr", 0.0207, 0.1602, 0.2221], ["O", 0.3141, 0.6003, 0.6943], ["O", 0.7051, 0.3724, 0.4576], ["O", 0.7605, 0.1453, 0.0172], ["O", 0.8957, 0.0122, 0.2451], ["O", 0.6164, 0.9233, 0.6547], ["Zr", 0.9324, 0.3678, 0.7604], ["O", 0.5824, 0.7913, 0.8803], ["O", 0.8198, 0.4491, 0.6409], ["Zr", 0.7222, 0.2913, 0.306], ["O", 0.0033, 0.5313, 0.7939], ["O", 0.7927, 0.9802, 0.818], ["O", 0.8091, 0.4974, 0.2869], ["O", 0.4511, 0.1183, 0.2167], ["Zr", 0.8524, 0.4963, 0.4674], ["O", 0.0997, 0.7773, 0.6157], ["O", 0.2931, 0.3127, 0.8737], ["O", 0.3599, 0.8583, 0.8064], ["Zr", 0.9861, 0.8505, 0.1673], ["Zr", 0.4909, 0.546, 0.0312], ["Zr", 0.7517, 0.8051, 0.8009], ["O", 0.5451, 0.6679, 0.1667], ["O", 0.1492, 0.1748, 0.5718], ["O", 0.3134, 0.7005, 0.3801], ["O", 0.785, 0.6571, 0.468], ["Zr", 0.1784, 0.0326, 0.472], ["O", 0.3319, 0.3219, 0.5889], ["Zr", 0.4623, 0.7678, 0.2943], ["O", 0.5305, 0.2523, 0.3746], ["O", 0.1053, 0.3193, 0.1785], ["O", 0.5447, 0.2806, 0.9631], ["O", 0.8625, 0.7127, 0.8952], ["O", 0.6851, 0.0938, 0.298], ["Zr", 0.0177, 0.6396, 0.9497], ["Hf", 0.7112, 0.3239, 0.0223], ["O", 0.8279, 0.7942, 0.6433], ["O", 0.1195, 0.995, 0.1986], ["Zr", 0.4125, 0.3018, 0.2125], ["Zr", 0.9369, 0.0795, 0.902], ["O", 0.5465, 0.6578, 0.4182], ["O", 0.589, 0.9228, 0.087], ["Zr", 0.7416, 0.6295, 0.176], ["Zr", 0.9876, 0.4583, 0.1889], ["O", 0.7818, 0.8787, 0.4415], ["Zr", 0.7442, 0.9997, 0.1283], ["O", 0.2657, 0.951, 0.6091], ["O", 0.0261, 0.7656, 0.3343], ["Zr", 0.1241, 0.5922, 0.6688], ["Zr", 0.4115, 0.1734, 0.9154], ["O", 0.0811, 0.7771, 0.0454], ["O", 0.8517, 0.195, 0.7738], ["O", 0.1432, 0.7058, 0.8224], ["Zr", 0.9402, 0.7852, 0.506], ["Zr", 0.6481, 0.7771, 0.5327], ["O", 0.5187, 0.5207, 0.852], ["O", 0.0662, 0.2578, 0.8402], ["Hf", 0.2164, 0.2555, 0.7187], ["O", 0.3579, 0.0108, 0.9945], ["O", 0.3175, 0.3642, 0.3489], ["Zr", 0.6502, 0.4654, 0.7335], ["Hf", 0.5067, 0.0638, 0.3774], ["O", 0.9101, 0.6072, 0.1068], ["Hf", 0.3989, 0.605, 0.5263], ["Zr", 0.1395, 0.6221, 0.3669], ["Zr", 0.2998, 0.0217, 0.1695], ["O", 0.4564, 0.7584, 0.604], ["O", 0.2964, 0.2066, 0.0843], ["O", 0.0349, 0.1612, 0.0381], ["O", 0.0284, 0.4385, 0.3819], ["Zr", 0.4594, 0.6848, 0.7814], ["O", 0.5504, 0.8885, 0.3915], ["O", 0.0036, 0.9707, 0.4777], ["Zr", 0.5158, 0.3039, 0.5439], ["O", 0.2271, 0.5265, 0.503], ["O", 0.7385, 0.1183, 0.5469], ["O", 0.6776, 0.518, 0.0504], ["O", 0.5364, 0.072, 0.8109], ["Hf", 0.1739, 0.8674, 0.7517], ["O", 0.3615, 0.85, 0.1623], ["O", 0.4724, 0.1075, 0.5482], ["O", 0.0901, 0.3879, 0.6395], ["O", 0.897, 0.9521, 0.0308], ["O", 0.8946, 0.2158, 0.353], ["O", 0.3719, 0.439, 0.1055], ["O", 0.3196, 0.1154, 0.7619], ["Zr", 0.177, 0.3358, 0.4603], ["O", 0.6006, 0.3358, 0.1769], ["O", 0.0055, 0.608, 0.521], ["O", 0.7722, 0.4019, 0.8642], ["O", 0.5205, 0.481, 0.5906], ["O", 0.3255, 0.9937, 0.3605], ["O", 0.1506, 0.175, 0.3531]]}, "run_times": ["r²SCAN and HSE06 on the channel's crystal in our DFT code (8 atoms): 8 s on 16 vCPUs (Intel Xeon).", "melt, quench and vibrations of the glass with PET-MAD, 6 runs (105 atoms): 776 to 2,480 s each on 4 vCPUs (AMD EPYC, Intel Xeon).", "r²SCAN relaxation of the glass in our DFT code, 6 runs (105 atoms): 126 to 591 s each on 16 vCPUs (AMD EPYC, Intel Xeon).", "levels of the glass in our DFT code, once with HSE06 and twice with dielectric-dependent PBE0, 6 runs (105 atoms): 230 to 538 s each on 16 vCPUs (AMD EPYC, Intel Xeon).", "melt and quench of the insulator on the channel with PET-MAD, 10 runs (270 atoms): 775 to 1,828 s each on 16 vCPUs (AMD EPYC, Intel Xeon).", "r²SCAN relaxation of the stack in our DFT code, 10 runs (366 atoms): 192 to 492 s each on 16 vCPUs (AMD EPYC, Intel Xeon)."]}